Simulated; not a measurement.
{"what": "Modifying a surface, as before an etch: added Cl, on bare Si(111), with adatoms and rest atoms (2×2)", "coverage": "2 Cl atoms in the cell, which is 1.3 per nm², or 1/6 for each (1×1) cell of the unreconstructed face", "series": "The coverage changes, through 2, 4, 6, 8, 12, 16, 18 and 24 in the cell.", "method": "Plane-wave PAW DFT in our DFT code, with a smooth cutoff centred on 570 eV, a Γ-centred 3×3 mesh, a dipole correction, and Gaussian smearing of 0.02 eV, extrapolated to zero. Slabs and gases were relaxed in r²SCAN+rVV10. RPBE, rev-vdW-DF2 and HSE06 are single points on the r²SCAN+rVV10 structures and lattice, and of those only rev-vdW-DF2 has dispersion. The cell keeps the untreated lattice, so a modified layer can be strained. Energies have no zero-point, thermal or spin–orbit terms, and none is a barrier. Each slab's energy had a search for lower electronic states, spin-polarised ones included (a lighter one in HSE06). Each gas is the lowest of a few shapes, in each functional's own lowest spin, which needn't be the measured ground state.", "starting_surface": "H₁₂Si₇₅, over 153.5 Å². The slab was cut from the bulk crystal, with 3 bilayers, adatoms on T4 sites and an H-capped back. The lowest bilayer and its H are held. The (2×2) pattern is a model of the real face's larger 7×7 reconstruction.", "search": "Basin hopping with short anneals, on the learned potentials PET-MAD-XS and PET-MAD-S (1.6), which have no spin, tried 3,925 structures, with the added atoms on the surface, in its bonds and beneath it. The lowest structures on like materials and with other added elements were also tried here, first on a learned potential. The structure shown was missed by this coverage's own search, and made from the lowest with another element in the added one's place. The surface's own atoms could move, but none was added or lost. A structure didn't count if a molecule had come off, if two like added atoms had bonded, if one lay among the held atoms, or if it stood over 6 Å above the starting top. DFT calculated 8 of them and relaxed 6, with PET-MAD-S choosing the optimiser's steps. DFT ranked them without spin, apart from the few that had a search for lower states, and then tried 3 of the others again with spin. The lowest in this cell needn't be the real surface's form, nor one that it can reach.", "known_errors": "This kind's check against measurements passed for structures, and missed for energies and levels. In r²SCAN+rVV10, 25 bond lengths of adatoms on metals, Si and Ge were off by a mean 1.3% (0.03 Å), and the commonest site was right in all 30 layers, though for I on Ni(100) the lowest structure was a rebuilt one, and not the measured overlayer. It overbound H, O, Cl and I on metals by a mean 12% of the bond to the free atom (0.41 eV in 14 cases, against a mark of 8%), and by 28% in the four with a halogen. On those 14, rev-vdW-DF2 erred by 12% and RPBE by 5%. They take the lowest calculated coverage, which can be below the measured one. In r²SCAN+rVV10, eight changes of a work function, ionisation energy or electron affinity were off by a mean 38% (0.51 eV, against a mark of 25%), and 11 of 12 measured signs were right. The largest error was 87% (2.6 eV), for O on diamond, where the search found a rebuilt layer that the real surface needn't have. No binding energy was checked on a semiconductor. Against nine measured enthalpies of reactions among main-group gases, the bare electronic energies were off by a mean 2% (0.16 eV) in r²SCAN+rVV10, 8% in RPBE, 5% in rev-vdW-DF2 and 2% in HSE06. Against four of tungsten's fluorides, which also lack spin–orbit coupling, r²SCAN+rVV10 overbound by a mean 7% (0.9 eV). Removal energies haven't been checked against measurements, and aren't etch rates. They can jump by several eV between coverages, with how well the hole heals. Of about 1,600 whose remaining atoms another calculation also reached, a fifth were over 10% lower with the rest in its lowest known form. RPBE's removal energies can be far below the others'. In one test each on Si, TiN and HfO₂, relaxing the slabs in RPBE at its own volume raised them by 1, 5 and 19% (up to 0.65 eV), which closed under a fifth of that difference. A second search, twice as hard and from another seed, ended over 0.05 eV a cell above or below the first in 3 of 78 plain overlayers, and in 33 of 76 rebuilt layers. Those 33 differed by a median 3% of the mean reaction energy (0.04 eV), and four by over 10%. On the same structures and one k-point, VASP differed from our DFT code by a mean 0.7% in both 173 reaction energies (0.01 eV) and 100 removal energies (0.03 eV). Lower structures can still have been missed. A rebuilt layer's shift of levels depends on the structure that its search ended in, which all the methods share. In 76 such layers a second search moved it by a mean 22% (0.24 eV) in r²SCAN+rVV10, and by up to 2 eV, with a change of sign. It moved 78 plain overlayers' shifts by a mean 4%, and seven of those by 0.05 to 0.5 eV.", "lowest_structure_in_r²SCAN+rVV10": "Back bonds broken in the cell: 6. Added atoms that lie beneath a neighbour: 0. Atoms other than H, N, O, S and halogens that lie over 1.2 Å from the starting places that they best match: 2 Si (up to 3.8 Å). New bonds among the surface's own atoms: 6 Si–Si.", "reaction_energies_eV (negative is downhill)": [{"reaction": "1/2 Cl₂(g) → Cl(surface)", "mean_from_the_starting_surface": {"r²SCAN+rVV10": -2.92, "RPBE": -2.43, "rev-vdW-DF2": -2.65, "HSE06": -2.78}, "methods_on_its_sign": "they agree"}, {"reaction": "Cl(g) → Cl(surface)", "mean_from_the_starting_surface": {"r²SCAN+rVV10": -4.23, "RPBE": -3.72, "rev-vdW-DF2": -4.07, "HSE06": -4.09}, "methods_on_its_sign": "they agree"}, {"reaction": "HCl(g) → Cl(surface) + 1/2 H₂(g)", "mean_from_the_starting_surface": {"r²SCAN+rVV10": -1.96, "RPBE": -1.52, "rev-vdW-DF2": -1.79, "HSE06": -1.8}, "methods_on_its_sign": "they agree"}], "taking_off_an_atom": {"about": "The energy to take one atom of the surface into the gas, alone or with ligands from within 5 Å. PET-MAD-S ranked up to 12 unlike atoms that have enough within that reach, mostly with only their own and the nearest others, and DFT relaxed what the easiest of those left behind. That had no further search, so each value is an upper bound on its reaction's energy in this cell. A lone atom was taken from a modified site. Bonds and moves are net changes, since a like atom can drop into the hole. Only these products were tried.", "from_this_surface": [{"leaves_as": "SiCl(g)", "its_unpaired_electrons_in_r²SCAN+rVV10": 1, "energy_eV": {"r²SCAN+rVV10": 4.84, "RPBE": 4.4, "rev-vdW-DF2": 5.0, "HSE06": 4.57}, "methods_on_the_sign": "they agree", "bonds_cut": {"Si–Si": 4, "Si–Cl": 1}, "its_ligands": "It had none of its 1 ligand, and took 1 from other atoms.", "atoms_tried": 8, "largest_move_of_the_rest_Å": 0.48}, {"leaves_as": "SiCl₂(g)", "its_unpaired_electrons_in_r²SCAN+rVV10": 0, "energy_eV": {"r²SCAN+rVV10": 4.57, "RPBE": 3.98, "rev-vdW-DF2": 4.72, "HSE06": 4.26}, "methods_on_the_sign": "they agree", "bonds_cut": {"Si–Si": 4, "Si–Cl": 2}, "its_ligands": "It had none of its 2 ligands, and took 2 from other atoms.", "atoms_tried": 4, "largest_move_of_the_rest_Å": 0.5}], "from_the_starting_surface": [{"leaves_as": "Si(g)", "its_unpaired_electrons_in_r²SCAN+rVV10": 2, "energy_eV": {"r²SCAN+rVV10": 5.23, "RPBE": 4.85, "rev-vdW-DF2": 5.2, "HSE06": 5.11}, "methods_on_the_sign": "they agree", "bonds_cut": {"Si–Si": 4}, "atoms_tried": 5, "largest_move_of_the_rest_Å": 0.53}]}, "the_modified_layer": {"about": "All in r²SCAN+rVV10, as means over each group. For the surface's own atoms, two numbers are the values before and after the modification. Bonds are judged by distance. A back bond joins two of the starting surface's atoms, other than H and terminal groups, and counts as broken once it's 25% longer or another atom has gone into it. ICOHP (more negative for a stronger covalent bond, and not a bond energy) and the bond order ICOBI come from our DFT code's own, still provisional projection, and compare only between bonds of the same elements. Bader's charges are left out where their basins are in doubt. Löwdin's depend on the projection, and show only trends.", "added_atoms": [{"atoms": "2 Cl, bonded to 1 Si", "height_over_those_Å": 2.08, "Bader_charge_e": -0.78, "Löwdin_charge_e": -0.24, "Cl–Si": {"length_Å": 2.085, "ICOHP_eV": -6.77, "ICOBI": 0.86}}], "lowest_and_highest_added_atom_over_the_starting_top_Å": [0.94, 0.94], "mean_distance_to_the_nearest_like_added_atom_Å": {"Cl": 3.9}, "the_surface's_atoms": [{"atoms": "2 Si, bonded to 1 Cl of the added atoms", "rise_Å": -0.16, "Bader_charge_e": [0.11, 0.63], "change_of_Löwdin_charge_e": 0.45, "back_bonds_an_atom": {"before": 3.5, "kept": 3.0, "broken": 0.5}, "kept_back_bonds": {"to": "Si", "length_Å": [2.376, 2.373], "ICOHP_eV": [-5.26, -5.41], "ICOBI": [0.919, 0.896]}}], "broken_back_bonds_in_the_cell": 6, "the_cell's_net_and_summed_absolute_moments_μB": {"after": [0.0, 1.5]}}, "levels_eV": {"about": "The edges are the highest filled and lowest empty levels on the mesh, from the vacuum over the top face. The whole slab's are often states of its untreated back, so the upper half's take only levels with a third or more of their weight above about the starting slab's middle, and can jump by 1 eV or more as a level crosses that share. They are a thin slab's, which may be surface states, and aren't the bulk's ionisation energy or electron affinity.", "edges": {"r²SCAN+rVV10": {"before": {"whole_slab": [-5.07, -4.35], "upper_half": [-5.07, -4.35]}, "after": {"whole_slab": [-4.88, -4.59], "upper_half": [-4.88, -4.59]}}, "HSE06": {"before": {"whole_slab": [-5.21, -4.15], "upper_half": [-5.21, -4.15]}, "after": {"whole_slab": [-5.02, -4.47], "upper_half": [-5.02, -4.47]}}}, "rise_of_the_vacuum_level_over_the_held_atoms'_potential": {"r²SCAN+rVV10": 0.16, "RPBE": 0.18, "rev-vdW-DF2": 0.18, "HSE06": 0.21}}, "other_structures": {"others_that_r²SCAN+rVV10_relaxed_to_within_0.01_to_0.2_eV_a_cell": 0, "some_with_other_sites_or_bonds (which needn't be the next lowest)": [{"r²SCAN+rVV10_energy_above_this_one_eV_a_cell": 0.29, "added_atoms": "2 Cl bonded to 1 Si. Broken bonds of the surface's own: 0."}, {"r²SCAN+rVV10_energy_above_this_one_eV_a_cell": 0.6, "added_atoms": "2 Cl bonded to 1 Si. Broken bonds of the surface's own: 3. New ones: 3."}]}, "structure": {"about": "Relaxed in r²SCAN+rVV10, in Cartesian Å, and without its 60 deepest atoms.", "cell": [[13.315, 0.0, 0.0], [-6.657, 11.531, 0.0], [0.0, 0.0, 29.0]], "added": ["Cl 2.24 11.50 12.67", "Cl 8.90 3.87 12.67"], "others": ["Si -2.20 7.72 11.97", "Si 4.46 7.65 11.97", "Si 1.11 1.92 11.77", "Si 5.56 1.92 11.01", "Si 8.86 0.02 10.58", "Si 8.86 3.83 10.58", "Si 5.47 9.40 10.54", "Si -1.18 5.97 10.54", "Si -4.22 7.71 10.54", "Si 2.44 7.66 10.54", "Si 5.46 5.89 10.53", "Si -1.20 9.49 10.53", "Si -0.97 1.92 10.49", "Si 2.14 3.71 10.46", "Si 2.14 0.13 10.46", "Si 4.47 0.09 9.94", "Si 4.47 3.76 9.94", "Si 1.11 5.78 9.94", "Si 7.77 9.59 9.94", "Si 1.12 9.55 9.90", "Si 7.78 5.83 9.90", "Si -2.19 3.91 9.89", "Si 4.47 11.46 9.89", "Si 7.65 1.92 9.86", "Si 4.46 7.65 9.37", "Si -2.20 7.73 9.37", "Si 1.08 1.92 9.34"]}, "second_code": {"method": "r²SCAN+rVV10 single points on the same structures, in our DFT code and in VASP (600 eV), in eV. Both use one k-point, so they compare the codes and aren't converged values.", "1/2 Cl₂(g) → Cl(surface)": {"our DFT code": -2.94, "VASP": -2.95}, "taking off SiCl₂(g)": {"our DFT code": 4.59, "VASP": 4.6}}, "run_times": ["r²SCAN+rVV10 relaxation of the starting surface in our DFT code, with other functionals' single points (87 atoms): 509 s on 16 vCPUs (AMD EPYC).", "r²SCAN+rVV10 relaxations of a gas in our DFT code, with other functionals' single points, 7 runs (1 to 3 atoms): 29 to 470 s each on 8 vCPUs (AMD EPYC).", "r²SCAN+rVV10 relaxations with the treatment undone, in our DFT code (87 atoms): 231 s on 16 vCPUs (Intel Xeon 6975P-C).", "r²SCAN+rVV10 relaxations of the surfaces that products leave behind, in our DFT code, with other functionals' single points, 3 runs (86 to 87 atoms): 1,273 to 16,978 s each on 16 vCPUs (AMD EPYC, AMD EPYC 9755, Intel Xeon).", "HSE06 single points in our DFT code, from r²SCAN+rVV10's states, 3 runs (87 atoms): 42 to 94 s each on one H100.", "basin hopping on the learned potentials PET-MAD-XS and PET-MAD-S (1.6), 2 runs (89 atoms): 726 to 779 s each on 16 vCPUs (Intel Xeon).", "r²SCAN+rVV10 relaxations of a coverage's candidates in our DFT code, with other functionals' single points, 3 runs (89 atoms): 4,752 to 5,852 s each on 16 vCPUs (AMD EPYC 9755, Intel Xeon, Intel Xeon Platinum 8259CL).", "relaxations with a learned potential, and not DFT, 7 runs (89 atoms): 1 s each on one shared H100.", "single point with r²SCAN+rVV10 in our DFT code, 3 runs (86 to 89 atoms): 63 to 340 s each on 16 vCPUs (AMD EPYC, AMD EPYC 9755)."]}